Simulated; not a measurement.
{"formula": "CaMgHgF6", "space_group": "P4_2nm", "property": "electric field gradients and quadrupole couplings", "method": {"name": "r²SCAN", "program": "dft", "known_error": "These runs use's own PAW data, which differ from the ground state's."}, "notes": ["The gradients are for atoms at rest. Vzz is the tensor's principal value of largest size. A coupling is the size of eQVzz/h, for the isotope's tabulated quadrupole moment Q (Stone, IAEA, INDC(NDS)-0833, 2021). A site's number counts its element's sites in the structure's order.", "Spin–orbit coupling is left out, which can move the gradients at and beside Hg. In our tests it moved some heavy elements' by next to nothing, and Bi's in Bi₂Se₃ by over half.", "We haven't compared a gradient at Hg with measurement, so the known error doesn't cover it.", "The remaining notes are on the crystal's structure and ground state.", "The gap of a halide in r²SCAN is typically 25 to 35% too narrow, by our tests.", "With spin–orbit coupling a gap in r²SCAN is usually too narrow, so it needn't be nearer the real one than the gap without."], "caution": "Some of these results are doubtful; see the notes after them.", "values": {"sites": {"Ca": {"Vzz_1e21_V_per_m2": 2.24, "asymmetry": 0.06, "isotope": "43Ca", "quadrupole_coupling_size_MHz": 2.21, "highest_NQR_line_MHz": 0.472}, "Mg": {"Vzz_1e21_V_per_m2": 0.66, "asymmetry": 0.27, "isotope": "25Mg", "quadrupole_coupling_size_MHz": 3.18, "highest_NQR_line_MHz": 0.942}, "Hg": {"Vzz_1e21_V_per_m2": 11.7, "asymmetry": 0.16, "Vzz_axis": "at right angles to c", "isotope": "201Hg", "quadrupole_coupling_size_MHz": 109, "highest_NQR_line_MHz": 54.9}, "F1": {"Vzz_1e21_V_per_m2": 6.58, "asymmetry": 0.6}, "F2": {"Vzz_1e21_V_per_m2": 4.92, "asymmetry": 0.98}, "F3": {"Vzz_1e21_V_per_m2": 6.29, "asymmetry": 0.8}}}, "structure": {"cell": {"a": 5.02, "c": 10.211}, "sites": [["Ca", "2a", 0, 0, 0], ["Mg", "2a", 0, 0, 0.3353], ["Hg", "2a", 0, 0, 0.6692], ["F", "4c", 0.1816, 0.1816, 0.1839], ["F", "4c", 0.1869, 0.1869, 0.4815], ["F", "4c", 0.2187, 0.2187, 0.8392]], "relaxed_in": "r²SCAN", "starting_structure": "a calculated one from the Alexandria database"}, "ground_state": {"method": "r²SCAN", "program": "dft", "energy_above_hull_meV_per_atom": 61, "magnetic_order": "none"}, "notes_on_the_results": {"notes": ["Where the asymmetry is near 1, Vzz's sign and axis say little."]}, "run_times": {"this_property": ["r²SCAN single point with electric field gradients (18 atoms, 144 k-points): 36 s on 4 vCPUs (Intel Xeon)."]}}